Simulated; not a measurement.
{"formula": "KAcTe2", "space_group": "P6_3/mmc", "property": "electric field gradients and quadrupole couplings", "method": {"name": "r²SCAN+rVV10", "program": "dft", "known_error": "In our tests on 74 crystals, 83 quadrupole couplings of various elements lay typically 10% from the measured ones, and within 25% four times in five, though small ones can be far off."}, "notes": ["The gradients are for atoms at rest. Vzz is the tensor's principal value of largest size. A coupling is the size of eQVzz/h, for the isotope's tabulated quadrupole moment Q (Stone, IAEA, INDC(NDS)-0833, 2021).", "Spin–orbit coupling is left out, which can move the gradients at and beside Te. In our tests it moved some heavy elements' by next to nothing, and Bi's in Bi₂Se₃ by over half.", "We haven't compared a gradient at Ac with measurement, so the known error doesn't cover it.", "The remaining notes are on the crystal's structure and ground state.", "The gap in r²SCAN+rVV10 is typically 20 to 30% too narrow, by our tests.", "With spin–orbit coupling a gap in r²SCAN+rVV10 is usually too narrow, so it needn't be nearer the real one than the gap without."], "values": {"sites": {"K": {"Vzz_1e21_V_per_m2": -0.76, "asymmetry": 0.0, "Vzz_axis": "along c", "isotope": "39K", "quadrupole_coupling_size_MHz": 1.11, "highest_NQR_line_MHz": 0.557}, "Ac": {"Vzz_1e21_V_per_m2": 3.69, "asymmetry": 0.0}, "Te": {"Vzz_1e21_V_per_m2": -0.028, "asymmetry": 0.0}}}, "structure": {"cell": {"a": 4.795, "c": 16.511}, "sites": [["K", "2c", "1/3", "2/3", 0.25], ["Ac", "2a", 0, 0, 0], ["Te", "4f", "1/3", "2/3", 0.6126]], "relaxed_in": "r²SCAN+rVV10", "starting_structure": "a calculated one from the Alexandria database"}, "ground_state": {"method": "r²SCAN+rVV10", "program": "dft", "energy_above_hull_meV_per_atom": 14, "magnetic_order": "none"}, "notes_on_the_results": {"notes": ["The remaining notes are on the crystal's structure and ground state.", "The crystal lies 14 meV per atom above another structure of this formula, one built by analogy with a form of KLaTe₂, in space group R-3m."]}, "run_times": {"this_property": ["r²SCAN+rVV10 single point with electric field gradients (8 atoms, 192 k-points): 29 s on 4 vCPUs (Intel Xeon)."]}}